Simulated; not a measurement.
{"formula": "TmRu3B2", "space_group": "P6/mmm", "property": "Mössbauer parameters", "of": {"nucleus": "99Ru"}, "method": {"name": "r²SCAN", "program": "our DFT code", "known_error": "In our tests its isomer shifts missed 11 measured ones by 0.06 mm/s on average, of a range of 1.9."}, "notes": ["The parameters are for atoms at rest. Velocities are for the γ ray of 89.4 keV. The coupling is eQVzz, for the excited level's tabulated quadrupole moment Q of +231 mb (Stone, IAEA, INDC(NDS)-0833, 2021).", "The isomer shift is against Ru metal, from the density at the nucleus by a straight line that is fitted to the measured shifts of 11 sites. Four of those are complex ions, which we calculated in salts of our own choice. We haven't compared this nucleus's calculated couplings with measured ones. Any hyperfine field from the 4f moments of Tm is left out.", "The remaining notes are on the crystal's structure and ground state.", "Tm is calculated as trivalent, with its 4f electrons held in the core, so their moment and levels are left out. Its PAW file is pslibrary's, regenerated with an added f projector that was set by agreement with VASP."], "values": {"sites": {"Ru": {"isomer_shift_mm_per_s": -0.16, "quadrupole_coupling_mm_per_s": -0.53, "Vzz_1e21_V_per_m2": -6.89, "asymmetry": 0.74, "Vzz_axis": "at right angles to c"}}}, "structure": {"cell": {"a": 5.446, "c": 3.01}, "sites": [["Tm", "1a", 0, 0, 0], ["Ru", "3g", 0.5, 0, 0.5], ["B", "2c", "1/3", "2/3", 0]], "relaxed_in": "r²SCAN", "starting_structure": "a measured one from the Crystallography Open Database"}, "ground_state": {"method": "r²SCAN", "program": "our DFT code", "energy_above_hull_meV_per_atom": 28, "magnetic_order_without_4f_moments": "none"}, "notes_on_the_results": {"notes": ["By Löwdin's projections, Ru's d orbitals hold 7.24 electrons, and dxy + dx²−y² − (dxz + dyz)/2 − dz² is +0.27, with z along the axis of Vzz. These counts move charge from anions to cations, so they compare only between sites with like neighbours, and to about 0.03 electron. A positive imbalance makes Vzz more positive, but uneven p orbitals, which aren't counted, often outweigh it."]}, "run_times": {"this_property": ["Our DFT code, r²SCAN single point with electric field gradients, 2 runs (6 atoms): 11 s (3,024 k-points) and 17 s (6,075 k-points) on 4 vCPUs (AMD EPYC).", "Our DFT code, r²SCAN single point (6 atoms, 1,296 k-points): 13 s on 4 vCPUs (AMD EPYC).", "Together these used 2.7 vCPU-minutes."]}}